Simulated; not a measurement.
{"step": "TiBr4* + H* → TiBr3* + HBr*", "face": "TiN(100)", "about": "Part of a network of reactions for the thermal atomic layer deposition of TiN on itself. The slab was cut from the crystal at rev-vdW-DF2's lattice (a = 4.230 Å), and is 6.4 Å thick, with its lowest 50% of atoms held and N and Ti outermost. In rev-vdW-DF2 it had the lowest surface energy of 6 endings with the film's own formula, of 6 low-index faces that aren't polar, each in its smallest cell. In rev-vdW-DF2's tests of this slab with Cl, CO and an adatom, a finer k-mesh than the energies' moved an energy of adsorption by up to 0.03 eV (1.4%), a wider cell (where the site was the same) by 0.010 eV (0.5%), and more held layers by 0.12 eV (6.2%), where the percentages are of those energies' mean size. Its low work function can bring the program's warning of density in the vacuum, but 7.5 Å more vacuum moved the energies of NH₃, NH₂ and Br by under 0.001 eV (0.1% of their binding). Vibrations are taken on a rigid slab, so by the reduced mass the stretch of a bond to one of its N, other than H's, can be a quarter or more too low.", "method": "Plane-wave PAW DFT in our DFT code. rev-vdW-DF2 made the structures and vibrations, from starts that learned potentials proposed, and r²SCAN+rVV10, optB88-vdW and RPBE are single points on those structures. optB88-vdW is close kin to rev-vdW-DF2, so their agreement shows little, and RPBE has no dispersion, so it binds large fragments too weakly. A star marks what is adsorbed. Each fragment is alone in its cell on a clean face, where a film that grows is crowded and rough. Energies are electronic, with no zero-point energy unless they say so. The slab is Ti48N48, with its lowest 48 atoms held, in a cell of 1.07 nm² by 22.5 Å, with a dipole correction. Its k-mesh is 2×2 shifted for structures and 3×3 for energies, which are extrapolated from a Gaussian smearing of 0.2 eV. Each energy had a search for lower electronic states. rev-vdW-DF2's also tested for a magnet, and the other methods have spin only where it found one. Wavenumbers are with the slab held still, so by the reduced mass the stretch of a bond to one of its atoms is too low, by up to about half where that atom is much the lighter. Reactants and products are each at their lowest found, and apart, from runs that aren't among those timed here. For a metal complex that any cycle doses, a whole silane, H2, O2, O3 and N2O, that is only among the forms in which it lands from the gas. Atoms count as bonded within 1.22 times the sum of their covalent radii plus 0.1 Å, and hollows of different stacking aren't told apart.", "search": "The learned potential PET-MAD began 36 scans and 80 guesses with the bonds half made, and refined the lowest, which it also tried at 24 other places. Another learned potential climbed from 32 copies of the lowest tops. DFT tried 1 of the lowest paths, and a lower one may exist. Moves between sites and conformers are taken to be faster than the step. One calculator jumped between all these structures, which is the likely cause of any warning on its trajectory's energy.", "known_errors": ["Against 15 barriers of small molecules on Ru, Rh, Ir and NiAl, derived from measurements (three are those of functionals that match molecular beams, one of them RPBE), the mean absolute error was 0.41 eV (46% of the mean size) in rev-vdW-DF2, 0.50 (55%) in r²SCAN+rVV10, 0.35 (39%) in optB88-vdW and 0.16 (18%) in RPBE. On average rev-vdW-DF2 put the 7 from the gas 0.56 eV (77%) too low, the 5 splittings on the surface 0.29 eV (31%) too low and the 3 recombinations 0.28 eV (22%) too high. In rev-vdW-DF2, 29 differences between them of over 0.2 eV (0.87 on average) were 58% off, and 86% had the right sign. So rev-vdW-DF2 missed our pass mark (0.2 eV and 25%, with differences under 50% off and 85% right in sign). RPBE met it. Trends between faces are barely tested. No measured case had a halogen, a precursor or a large ligand, or was on Mo or a silicide.", "In all 26 whole reactions that were checked against tabulated enthalpies (of metal halides, carbonyls and RuO₄), all four methods put the way from the gaseous precursor to the film too far uphill, by a mean 1.6 to 1.9 eV a molecule (47% to 57% of the mean size). Their spread doesn't show this error, and how it's shared among the steps is unknown.", "A random 162 steps were searched again on PET-MAD alone, about three times as hard and from another seed. In rev-vdW-DF2 its top was over 0.1 eV lower (about 14% of a typical barrier) in 24, and that much higher in 11. Only 10 of the lower ones were converged saddles that lead to the products, and those were at most 0.5 eV lower.", "As a test of the program alone, VASP made r²SCAN+rVV10 single points on the same structures for 1099 steps of smaller fragments without spin. Its barriers differed from our DFT code's by a mean 0.004 eV (0.6% of their mean size), and by at most 0.03."], "outcome": "On the lowest proposed path DFT couldn't converge this step's saddle, so the barrier is only an estimate, which may be too high or too low. The top is no stationary point: DFT relaxed it with its reacting coordinates held where PET-MAD's path was highest, and with springs on any other bond within the adsorbate that was about to part. ", "in_rev-vdW-DF2": {"apart": {"TiBr4*": "Ti to 1 N and 4 Ti; Br to 1 Ti (×4)", "H*": "H to 1 Ti", "TiBr3*": "Ti to 1 N and 4 Ti; Br to 1 Ti (×3)"}, "at_the_top": {"bonds_to_the_slab_Å": {"Ti1–N(s)": [1.94], "Ti1–Ti(s)": [2.81, 3.03, 3.03, 3.29], "Br2–Ti(s)": [2.75], "Br3–Ti(s)": [2.79], "Br4–Ti(s)": [2.76], "Br5–Ti(s)": [2.89]}, "own_bonds_Å": {"Ti1–Br2": 2.48, "Ti1–Br3": 2.47, "Ti1–Br4": 2.48, "Br5–H6": 1.5}, "bader_charge_e": -0.43, "bader_charges_e": {"Ti1": 1.48, "Br2": -0.6, "Br3": -0.62, "Br4": -0.62, "Br5": -0.27, "H6": 0.2}, "work_function_eV": {"clean": 3.17, "with_it": 4.18}, "d_band_centre_of_the_bonded_atoms_when_clean_eV": 0.79, "moment_of_the_cell_μB": 0.73, "largest_move_of_a_slab_atom_Å": 0.16, "wavenumbers_cm-1": "84i 40 44 50 56 66 72 82 96 101 105 160 239 282 307 330 426 1813", "structure_Å": "Ti1 0.00 0.00 2.01; Br2 -2.36 -0.42 2.68; Br3 0.15 2.36 2.71; Br4 0.85 -2.23 2.71; Br5 4.56 -1.30 2.74; H6 3.45 -1.50 1.76; Ti(s) -1.89 -0.38 -0.04; Ti(s) -0.13 2.21 -0.05; Ti(s) 2.45 0.50 -0.13; Ti(s) 0.71 -2.11 -0.04; N(s) 0.28 0.05 0.09; Ti(s) 4.89 -1.21 -0.13"}}, "notes": ["HBr* has no energy, as it relaxed to Br* + H*."], "doubts": ["Some of these results are doubtful; see the notes after them."], "notes_on_the_results": {"doubts": ["No minimum was found for HBr on this face, so the barrier leaves out the products. With HBr as a gas they lie 2.33 eV above the reactants in rev-vdW-DF2, and 0.43 eV above this top, so freeing it takes at least that much more."]}, "run_times": ["a search for a fragment's poses with the learned potential PET-MAD (101 atoms): 668 s on 16 vCPUs (AMD EPYC).", "a search for a step's saddles with the learned potential PET-MAD (102 atoms): 2,023 s on 16 vCPUs (AMD EPYC).", "rev-vdW-DF2 search for a saddle and its ends in our DFT code, with the learned potential PET-MAD choosing the steps (102 atoms): 6,443 s on 16 vCPUs (Intel Xeon).", "rev-vdW-DF2 relaxation of a slab in our DFT code (96 atoms): 72 s on 16 vCPUs (Intel Xeon).", "rev-vdW-DF2 single point on a slab in our DFT code, with a search for lower electronic states, 2 runs (96 atoms): 50 to 317 s each on 16 vCPUs (AMD EPYC, Intel Xeon).", "r²SCAN+rVV10 single point on a slab in our DFT code, with a search for lower electronic states (96 atoms): 131 s on 16 vCPUs (AMD EPYC).", "optB88-vdW single point on a slab in our DFT code, with a search for lower electronic states (96 atoms): 105 s on 16 vCPUs (Intel Xeon).", "RPBE single point on a slab in our DFT code, with a search for lower electronic states (96 atoms): 47 s on 16 vCPUs (Intel Xeon).", "searches for saddles and their ends with a learned potential, and not DFT (102 atoms): 22 s on one shared H100.", "rev-vdW-DF2 single point on a slab in our DFT code, with a search for lower electronic states (102 atoms): 590 s on 32 vCPUs (Intel Xeon).", "r²SCAN+rVV10 single point on a slab in our DFT code, with a search for lower electronic states (102 atoms): 433 s on 32 vCPUs (Intel Xeon).", "optB88-vdW single point on a slab in our DFT code, with a search for lower electronic states (102 atoms): 267 s on 32 vCPUs (Intel Xeon).", "RPBE single point on a slab in our DFT code, with a search for lower electronic states (102 atoms): 167 s on 32 vCPUs (Intel Xeon).", "rev-vdW-DF2 force constants of an adsorbate by finite differences in our DFT code (102 atoms): 664 s on 16 vCPUs (AMD EPYC)."]}